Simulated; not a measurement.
{"formula": "Hf4NiIr3", "space_group": "I4/mmm", "property": "magnetic ground state among collinear orders", "method": {"name": "r²SCAN", "program": "dft", "known_error": "On metals of V to Ni other than oxides and halides in our tests, it told rightly whether a magnet has a net moment or is an antiferromagnet in 82 of 96, made strong magnets' net moments 14% too large on average, and gave moments to 13 of 22 that have no magnetic order. Its competing phases and elements may have used any of our builds. Put on one zero, their energies agreed within 0.13 meV per atom in nine of ten, but about one magnetic run in fifty ended in another state."}, "notes": ["The moments are spins alone, and a site's is that within a sphere whose radius is about 0.4 of its atom's shortest bond.", "A label such as Ir1 counts that element's sites, in the structure's order.", "The values with spin–orbit coupling rest on a further run, with no atom moved and the spins started along c. All the others leave it out.", "Moments that are too large can reverse the polarisation's sign, as they do in iron.", "In our tests r²SCAN made most magnetic metals' net moments too large, a few by over half. A weak moment can be several times too large, and even a large one may not be real."], "caution": "Some of these results are doubtful; see the notes after them.", "structure": {"cell": {"a": 4.582, "c": 13.123}, "sites": [["Hf", "8g", 0, 0.5, 0.1229], ["Ni", "2a", 0, 0, 0], ["Ir", "2b", 0, 0, 0.5], ["Ir", "4e", 0, 0, 0.234]], "relaxed_in": "r²SCAN", "starting_structure": "a calculated one from the Alexandria database"}, "values": {"magnetic_order": "ferromagnetic", "kind_of_order_is_decided_in_this_method": false, "net_moment_μB_per_formula_unit": 0.34, "magnetisation_T": 0.028, "site_moments_μB": {"Ni": 0.26, "Ir1": -0.04}, "spin_polarisation_at_fermi_level_percent": -6, "with_spin_orbit": {"sizes_of_spin_moments_μB": {"Ni": 0.27}, "net_spin_moment_μB_per_formula_unit": 0.3}, "without_it_on_the_same_k_points": {"sizes_of_spin_moments_μB": {"Ni": 0.16}, "net_spin_moment_μB_per_formula_unit": 0.2}, "list_of_orders": [{"order": "spins opposed in all of the Ni–Ni pairs at 4.58 Å and half at 7.32 Å", "energy_meV_per_magnetic_atom": -2.5}, {"order": "spins opposed in none of the Ni–Ni pairs at 4.58 Å and all at 7.32 Å", "energy_meV_per_magnetic_atom": -2.0}, {"order": "parallel spins", "energy_meV_per_magnetic_atom": 0}]}, "ground_state": {"method": "r²SCAN", "program": "dft", "energy_above_hull_meV_per_atom": 75}, "notes_on_the_results": {"notes": ["By their coarse meshes of k-points, the list's energies can be several meV off.", "The polarisation is averaged over about 0.1 eV, and is negative since it favours the minority spin.", "The magnetic order is undecided, since the lowest states are too close to rank with confidence. One of them has opposed spins and no net moment, and the values are for another. DFT often gives a metal weak moments that the real one lacks, so this one's may not be real.", "This is the lowest state found from five collinear starts. The list's distances and energies, per Ni, are from rougher runs with fewer k-points, on the structure relaxed from parallel spins. With the two compared states relaxed and with the full k-points, the best other state lies 0.3 meV per Ni higher.", "Its states at the Fermi level have no value with spin–orbit coupling, since the ground state and the further runs with it and without it don't all have the same net moment, which may or may not be the coupling's doing."]}}